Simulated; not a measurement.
{"formula": "ZnSn3(P2O7)2", "space_group": "P2_1/c", "property": "Bader charges", "method": {"name": "r²SCAN, with Bader's analysis of the density", "program": "our DFT code", "known_error": "In our tests on over 100 crystals, our DFT code's and VASP's mean charges of an element differed by 0.01 e in the median, and by about 0.3 e at most, in perchlorates, where our DFT code's match a calculation with all the electrons."}, "notes": ["Sites are numbered by element in the order of the structure's list, and are given only where an element's atoms differ by 0.05 e or more.", "A Bader charge is not an oxidation state: in a salt it's usually smaller, and in an alloy it also counts how the atoms share the space.", "Our own script averages the atoms' charges, and gives any maximum of the density on a bond between two like atoms of a non-metal or metalloid to those atoms.", "The values leave out spin–orbit coupling.", "The remaining notes are on the crystal's structure and ground state.", "The gap of an oxide of Zn, Cd, In or tetravalent Sn in r²SCAN is often half the real one."], "structure": {"cell": {"a": 8.476, "b": 7.509, "c": 9.747, "beta": 102.37}, "sites": [["Zn", "2a", 0, 0, 0], ["Sn", "2b", 0.5, 0, 0], ["Sn", "4e", 0.2952, 0.1403, 0.4692], ["P", "4e", 0.0574, 0.0554, 0.697], ["P", "4e", 0.3078, 0.7134, 0.1752], ["O", "4e", 0.0921, 0.0865, 0.8556], ["O", "4e", 0.1305, 0.6336, 0.1739], ["O", "4e", 0.1209, 0.5402, 0.866], ["O", "4e", 0.14, 0.1969, 0.6236], ["O", "4e", 0.2682, 0.6105, 0.5979], ["O", "4e", 0.388, 0.5765, 0.0938], ["O", "4e", 0.4041, 0.7258, 0.3235]], "relaxed_in": "r²SCAN", "starting_structure": "a calculated one from the Materials Project"}, "values": {"mean_charges_e": {"Zn": 1.45, "Sn": 1.52, "P": 3.88, "O": -1.54}, "charges_of_unlike_sites_e": {"Sn1": 1.38, "Sn2": 1.6, "O1": -1.5, "O2": -1.62, "O3": -1.52, "O4": -1.53, "O5": -1.53, "O6": -1.52, "O7": -1.54}, "mean_basin_volumes_Å3": {"Zn": 11.5, "Sn": 21.3, "P": 2.8, "O": 15.4}}, "ground_state": {"method": "r²SCAN", "program": "our DFT code", "energy_above_hull_meV_per_atom": 88, "magnetic_order": "none"}, "run_times": {"this_property": ["Our DFT code, r²SCAN single point with Bader charges (44 atoms, 60 k-points): 31 s on 16 vCPUs (AMD EPYC)."]}}